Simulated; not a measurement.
{"material": "monolayer ZrS₃ on Pt(111)", "family": "contacts to monolayer semiconductors", "design": {"channel": "ZrS3", "contact": "Pt", "face": null}, "system": "monolayer ZrS₃ on Pt(111)", "channel": "ZrS₃", "contact": "Pt", "contact_structure": "fcc", "contact_face": "(111)", "method": "One unstrained sheet on a slab of the contact, relaxed in r²SCAN+rVV10 by our DFT code, with 0.1 eV of Gaussian smearing, from a structure that the learned potential PET-MAD had chosen and relaxed. The free sheet's HSE06 band edges, with spin–orbit shifts from r²SCAN in VASP, are placed by the electrostatic potential at the sheet's innermost atoms. The values are the cells' weighted mean.", "check_against_measurements": {"summary": "Against published spectra of 18 monolayers on clean conductors (such as those of Bruix et al.), hole barriers were 0.20 eV off (root mean square, and 0.64 at worst), and the change from one channel to another 0.13 eV off, while three monolayer transistors' electron barriers (Xing et al. and Liu et al.) were 0.16 to 0.63 eV under the calculated ones. The change from one contact to another is much less sure: in those spectra it was 0.23 eV off, no better than predicting no change (0.20), and in devices, mostly of thicker flakes that were calculated as one sheet, it was 0.34 eV off against 0.42, a gain that rests on one laboratory's series, with only 5 of 14 large calculated changes measured at half their size or more. One more measured contact gave no result, as its relaxation didn't settle. A later comparison, with one spectrum each of MoSSe, WSSe, PtTe₂, phosphorene, arsenene and PbI₂ (such as that of Sakano et al.), was worse: their hole barriers were 0.38 eV off (0.73 for phosphorene), and a change of channel 0.41 eV, against 0.73 for predicting none. Beyond those, only the dichalcogenides of Mo and W, PtSe₂, InSe and GaSe were compared. The other properties, the metallic compounds and most of the other contacts weren't.", "properties": {"electron barrier": {"bar": "missed, with an error of 0.23 eV in a change of contact in spectra, against 0.20 for predicting no change, though it met the bar in devices and, over all the spectra, for a change of channel", "least_change_taken_as_resolved": "0.45 eV"}, "hole barrier": {"bar": "missed, with an error of 0.23 eV in a change of contact in spectra, against 0.20 for predicting no change, though it met the bar in devices and, over all the spectra, for a change of channel", "least_change_taken_as_resolved": "0.45 eV"}}, "failed": {"a barrier's change between two contacts, against spectra": "an error in a change of 0.23 eV, against a bar of 0.40 and 0.20 for predicting no change, though it beat that against devices"}}, "limits": "This is an ideal, clean and static contact to an undoped sheet, unlike a metal that is evaporated straight onto one. The free sheet's edges are moved rigidly, which leaves out the contact's screening of the gap and the mixing of their states. Barriers read from transistors can be far lower. Only pure Fe, Co and Ni have spin, and no charge density wave is looked for, though a contact's free top layer can relax into one. The sheet can shift one thin slab's work function by up to about 0.3 eV.", "caution": "Some of these results are doubtful; see the notes after them.", "definitions": "The electron barrier is the sheet's conduction edge less the Fermi level, and the hole barrier the Fermi level less its valence edge. The spacing is between the two facing planes of atoms. The work of separation parts the two without letting either relax.", "free_sheet": {"structure": "ZrSe₃ type", "lattice_A": [3.635, 5.155], "ionisation_energy_eV": 6.634, "electron_affinity_eV": 4.61}, "values": {"electron_barrier_eV": 0.219, "hole_barrier_eV": 1.805, "work_function_of_slab_underside_eV": 5.851, "vacuum_level_change_on_adding_sheet_eV": -1.01, "rigid_work_of_separation_J_per_m2": 1.073, "spacing_between_outer_planes_A": 2.416}, "cells": [{"contact_thickness": "4 planes", "contact_strains": [0.0136, -0.0219], "area_A2": 112.42, "weight": 0.5, "values": {"electron_barrier_eV": 0.227, "hole_barrier_eV": 1.796, "work_function_of_slab_underside_eV": 5.877, "vacuum_level_change_on_adding_sheet_eV": -1.029, "rigid_work_of_separation_J_per_m2": 1.023, "spacing_between_outer_planes_A": 2.431}, "largest_force_eV_per_A": 0.036, "structure_from_learned_potential": {"cell_A": [[7.269, 0.0, 0.0], [0.0, 15.464, 0.0], [0.0, 0.0, 29.37]], "symbols": ["Zr", "Zr", "S", "S", "S", "S", "S", "S", "Zr", "Zr", "S", "S", "S", "S", "S", "S", "Zr", "Zr", "S", "S", "S", "S", "S", "S", "Zr", "Zr", "S", "S", "S", "S", "S", "S", "Zr", "Zr", "S", "S", "S", "S", "S", "S", "Zr", "Zr", "S", "S", "S", "S", "S", "S", "Pt", "Pt", "Pt", "Pt", "Pt", "Pt", "Pt", "Pt", "Pt", "Pt", "Pt", "Pt", "Pt", "Pt", "Pt", "Pt", "Pt", "Pt", "Pt", "Pt", "Pt", "Pt", "Pt", "Pt", "Pt", "Pt", "Pt", "Pt", "Pt", "Pt", "Pt", "Pt", "Pt", "Pt", "Pt", "Pt", "Pt", "Pt", "Pt", "Pt", "Pt", "Pt", "Pt", "Pt", "Pt", "Pt", "Pt", "Pt", "Pt", "Pt", "Pt", "Pt", "Pt", "Pt", "Pt", "Pt", "Pt", "Pt", "Pt", "Pt", "Pt", "Pt", "Pt", "Pt", "Pt", "Pt", "Pt", "Pt"], "positions_A": [[6.257, 0.369, 20.788], [7.995, 2.913, 17.863], [6.01, 1.968, 16.208], [8.055, 1.423, 22.354], [6.056, 4.078, 16.357], [8.1, 4.474, 22.239], [6.255, 2.928, 19.769], [8.105, 5.511, 18.726], [6.295, 5.507, 20.677], [8.213, 8.11, 17.864], [6.302, 7.258, 16.212], [8.108, 6.544, 22.239], [6.405, 9.365, 16.425], [8.158, 9.598, 22.358], [6.417, 8.077, 19.777], [8.125, 10.659, 18.905], [6.33, 10.633, 20.811], [8.108, 13.241, 18.101], [6.403, 12.471, 16.223], [8.144, 11.672, 22.356], [6.284, 14.491, 16.71], [8.069, 14.814, 22.358], [6.268, 13.219, 19.916], [8.091, 15.827, 18.905], [9.886, 0.389, 20.81], [11.637, 2.895, 17.999], [9.802, 1.662, 16.412], [11.713, 1.446, 22.33], [9.904, 3.772, 16.23], [11.733, 4.476, 22.231], [9.797, 2.943, 19.773], [11.74, 5.511, 18.811], [9.916, 5.514, 20.677], [11.845, 8.124, 18.001], [10.148, 6.957, 16.349], [11.745, 6.545, 22.229], [10.202, 9.07, 16.237], [11.77, 9.576, 22.335], [9.957, 8.092, 19.77], [11.8, 10.671, 18.911], [9.958, 10.652, 20.788], [11.741, 13.244, 18.048], [9.932, 12.0, 16.694], [11.769, 11.649, 22.369], [9.803, 14.023, 16.228], [11.712, 14.837, 22.37], [9.949, 13.266, 19.916], [11.684, 15.815, 18.909], [5.176, 1.847, 13.96], [2.562, 1.078, 14.052], [-0.01, 0.036, 13.897], [5.556, 4.585, 14.019], [2.954, 3.814, 13.933], [0.439, 2.789, 13.816], [5.936, 7.289, 13.917], [3.335, 6.514, 14.024], [0.812, 5.533, 13.872], [6.338, 10.016, 14.054], [3.717, 9.256, 13.984], [1.192, 8.282, 13.822], [6.793, 12.752, 13.945], [4.211, 11.912, 13.87], [1.636, 11.041, 13.899], [4.692, 14.631, 13.87], [2.106, 13.81, 13.95], [5.701, 0.303, 11.609], [3.136, 14.858, 11.609], [0.57, 13.948, 11.609], [6.129, 3.032, 11.609], [3.563, 2.123, 11.609], [0.998, 1.213, 11.609], [6.557, 5.761, 11.609], [3.991, 4.852, 11.609], [1.425, 3.942, 11.609], [6.984, 8.49, 11.609], [4.419, 7.581, 11.609], [1.853, 6.671, 11.609], [0.142, 11.219, 11.609], [4.846, 10.31, 11.609], [2.281, 9.4, 11.609], [5.274, 13.039, 11.609], [2.708, 12.129, 11.609], [6.272, 14.252, 9.324], [3.706, 13.342, 9.324], [1.14, 12.432, 9.324], [6.699, 1.516, 9.324], [4.134, 0.606, 9.324], [1.568, 15.161, 9.324], [7.127, 4.245, 9.324], [4.561, 3.336, 9.324], [1.996, 2.426, 9.324], [0.285, 6.974, 9.324], [4.989, 6.064, 9.324], [2.423, 5.155, 9.324], [0.713, 9.703, 9.324], [5.416, 8.794, 9.324], [2.851, 7.884, 9.324], [5.844, 11.522, 9.324], [3.278, 10.613, 9.324], [6.842, 12.735, 7.0], [4.276, 11.826, 7.0], [1.71, 10.916, 7.0], [7.269, 15.464, 7.0], [4.704, 14.555, 7.0], [2.138, 13.645, 7.0], [0.428, 2.729, 7.0], [5.131, 1.819, 7.0], [2.566, 0.91, 7.0], [0.855, 5.458, 7.0], [5.559, 4.548, 7.0], [2.993, 3.639, 7.0], [1.283, 8.187, 7.0], [5.986, 7.277, 7.0], [3.421, 6.368, 7.0], [6.414, 10.006, 7.0], [3.848, 9.097, 7.0]]}, "structure_after_dft": {"cell_A": [[7.269, 0.0, 0.0], [0.0, 15.464, 0.0], [0.0, 0.0, 29.37]], "symbols": ["Zr", "Zr", "S", "S", "S", "S", "S", "S", "Zr", "Zr", "S", "S", "S", "S", "S", "S", "Zr", "Zr", "S", "S", "S", "S", "S", "S", "Zr", "Zr", "S", "S", "S", "S", "S", "S", "Zr", "Zr", "S", "S", "S", "S", "S", "S", "Zr", "Zr", "S", "S", "S", "S", "S", "S", "Pt", "Pt", "Pt", "Pt", "Pt", "Pt", "Pt", "Pt", "Pt", "Pt", "Pt", "Pt", "Pt", "Pt", "Pt", "Pt", "Pt", "Pt", "Pt", "Pt", "Pt", "Pt", "Pt", "Pt", "Pt", "Pt", "Pt", "Pt", "Pt", "Pt", "Pt", "Pt", "Pt", "Pt", "Pt", "Pt", "Pt", "Pt", "Pt", "Pt", "Pt", "Pt", "Pt", "Pt", "Pt", "Pt", "Pt", "Pt", "Pt", "Pt", "Pt", "Pt", "Pt", "Pt", "Pt", "Pt", "Pt", "Pt", "Pt", "Pt", "Pt", "Pt", "Pt", "Pt", "Pt", "Pt", "Pt", "Pt"], "positions_A": [[6.254, 0.356, 20.758], [7.987, 2.879, 17.803], [5.995, 1.903, 16.235], [8.054, 1.41, 22.336], [6.061, 4.027, 16.331], [8.105, 4.462, 22.19], [6.265, 2.908, 19.768], [8.105, 5.491, 18.687], [6.298, 5.492, 20.618], [8.222, 8.099, 17.803], [6.296, 7.238, 16.226], [8.106, 6.533, 22.187], [6.401, 9.346, 16.407], [8.162, 9.585, 22.336], [6.42, 8.064, 19.762], [8.132, 10.638, 18.888], [6.334, 10.612, 20.775], [8.112, 13.225, 18.101], [6.406, 12.447, 16.241], [8.154, 11.659, 22.328], [6.285, 14.465, 16.725], [8.062, 14.8, 22.333], [6.271, 13.204, 19.932], [8.082, 15.813, 18.892], [9.881, 0.38, 20.777], [11.652, 2.875, 17.994], [9.812, 1.618, 16.418], [11.708, 1.436, 22.308], [9.914, 3.721, 16.214], [11.737, 4.464, 22.181], [9.791, 2.925, 19.761], [11.741, 5.492, 18.771], [9.913, 5.499, 20.617], [11.831, 8.106, 17.992], [10.145, 6.943, 16.34], [11.742, 6.532, 22.177], [10.212, 9.069, 16.231], [11.776, 9.56, 22.309], [9.948, 8.08, 19.765], [11.803, 10.656, 18.898], [9.961, 10.635, 20.755], [11.745, 13.228, 18.047], [9.946, 11.984, 16.73], [11.778, 11.632, 22.344], [9.812, 13.998, 16.236], [11.706, 14.828, 22.35], [9.949, 13.252, 19.932], [11.683, 15.795, 18.901], [5.212, 1.777, 13.964], [2.577, 1.007, 14.043], [0.018, -0.028, 13.885], [5.595, 4.5, 14.013], [2.979, 3.743, 13.934], [0.469, 2.726, 13.835], [5.95, 7.227, 13.933], [3.337, 6.456, 14.022], [0.825, 5.473, 13.85], [6.36, 9.951, 14.058], [3.734, 9.178, 13.973], [1.204, 8.21, 13.832], [6.795, 12.693, 13.947], [4.215, 11.838, 13.853], [1.644, 10.96, 13.873], [4.724, 14.561, 13.85], [2.14, 13.722, 13.946], [5.701, 0.303, 11.609], [3.136, 14.858, 11.609], [0.57, 13.948, 11.609], [6.129, 3.032, 11.609], [3.563, 2.123, 11.609], [0.998, 1.213, 11.609], [6.557, 5.761, 11.609], [3.991, 4.852, 11.609], [1.425, 3.942, 11.609], [6.984, 8.49, 11.609], [4.419, 7.581, 11.609], [1.853, 6.671, 11.609], [0.142, 11.219, 11.609], [4.846, 10.31, 11.609], [2.281, 9.4, 11.609], [5.274, 13.039, 11.609], [2.708, 12.129, 11.609], [6.272, 14.252, 9.34], [3.706, 13.342, 9.34], [1.14, 12.432, 9.34], [6.699, 1.516, 9.34], [4.134, 0.606, 9.34], [1.568, 15.161, 9.34], [7.127, 4.245, 9.34], [4.561, 3.336, 9.34], [1.996, 2.426, 9.34], [0.285, 6.974, 9.34], [4.989, 6.064, 9.34], [2.423, 5.155, 9.34], [0.713, 9.703, 9.34], [5.416, 8.794, 9.34], [2.851, 7.884, 9.34], [5.844, 11.522, 9.34], [3.278, 10.613, 9.34], [6.842, 12.735, 7.039], [4.276, 11.826, 7.039], [1.71, 10.916, 7.039], [7.269, 15.464, 7.039], [4.704, 14.555, 7.039], [2.138, 13.645, 7.039], [0.428, 2.729, 7.039], [5.131, 1.819, 7.039], [2.566, 0.91, 7.039], [0.855, 5.458, 7.039], [5.559, 4.548, 7.039], [2.993, 3.639, 7.039], [1.283, 8.187, 7.039], [5.986, 7.277, 7.039], [3.421, 6.368, 7.039], [6.414, 10.006, 7.039], [3.848, 9.097, 7.039]]}}, {"contact_thickness": "5 planes", "contact_strains": [0.0136, -0.0219], "area_A2": 112.42, "weight": 0.5, "values": {"electron_barrier_eV": 0.211, "hole_barrier_eV": 1.813, "work_function_of_slab_underside_eV": 5.825, "vacuum_level_change_on_adding_sheet_eV": -0.992, "rigid_work_of_separation_J_per_m2": 1.122, "spacing_between_outer_planes_A": 2.4}, "largest_force_eV_per_A": 0.033, "structure_from_learned_potential": {"cell_A": [[7.269, 0.0, 0.0], [0.0, 15.464, 0.0], [0.0, 0.0, 31.68]], "symbols": ["Zr", "Zr", "S", "S", "S", "S", "S", "S", "Zr", "Zr", "S", "S", "S", "S", "S", "S", "Zr", "Zr", "S", "S", "S", "S", "S", "S", "Zr", "Zr", "S", "S", "S", "S", "S", "S", "Zr", "Zr", "S", "S", "S", "S", "S", "S", "Zr", "Zr", "S", "S", "S", "S", "S", "S", "Pt", "Pt", "Pt", "Pt", "Pt", "Pt", "Pt", "Pt", "Pt", "Pt", "Pt", "Pt", "Pt", "Pt", "Pt", "Pt", "Pt", "Pt", "Pt", "Pt", "Pt", "Pt", "Pt", "Pt", "Pt", "Pt", "Pt", "Pt", "Pt", "Pt", "Pt", "Pt", "Pt", "Pt", "Pt", "Pt", "Pt", "Pt", "Pt", "Pt", "Pt", "Pt", "Pt", "Pt", "Pt", "Pt", "Pt", "Pt", "Pt", "Pt", "Pt", "Pt", "Pt", "Pt", "Pt", "Pt", "Pt", "Pt", "Pt", "Pt", "Pt", "Pt", "Pt", "Pt", "Pt", "Pt", "Pt", "Pt", "Pt", "Pt", "Pt", "Pt", "Pt", "Pt", "Pt", "Pt", "Pt", "Pt", "Pt", "Pt", "Pt", "Pt", "Pt", "Pt", "Pt"], "positions_A": [[5.045, 2.448, 23.122], [6.825, 5.056, 20.411], [5.12, 4.285, 18.534], [6.86, 3.485, 24.668], [5.001, 6.305, 19.021], [6.785, 6.627, 24.665], [4.984, 5.034, 22.226], [6.808, 7.642, 21.214], [4.973, 7.648, 23.096], [6.712, 10.192, 20.171], [4.727, 9.246, 18.518], [6.771, 8.701, 24.664], [4.774, 11.356, 18.664], [6.816, 11.754, 24.544], [4.972, 10.208, 22.076], [6.82, 12.791, 21.032], [5.01, 12.787, 22.984], [6.926, 15.391, 20.171], [5.016, 14.538, 18.52], [6.823, 13.823, 24.545], [5.118, 16.645, 18.733], [6.874, 16.876, 24.667], [5.131, 15.356, 22.085], [6.84, 17.939, 21.215], [8.673, 2.467, 23.098], [10.458, 5.058, 20.358], [8.649, 3.816, 19.005], [10.484, 3.462, 24.68], [8.521, 5.838, 18.538], [10.429, 6.651, 24.679], [8.666, 5.081, 22.227], [10.4, 7.631, 21.218], [8.602, 7.668, 23.12], [10.354, 10.174, 20.306], [8.52, 8.942, 18.72], [10.43, 8.724, 24.64], [8.621, 11.052, 18.538], [10.447, 11.754, 24.536], [8.513, 10.223, 22.081], [10.455, 12.791, 21.117], [8.63, 12.794, 22.982], [10.559, 15.404, 20.309], [8.862, 14.236, 18.657], [10.459, 13.824, 24.536], [8.915, 16.351, 18.546], [10.485, 16.854, 24.644], [8.671, 15.372, 22.077], [10.516, 17.951, 21.222], [5.05, 1.828, 16.363], [2.429, 1.07, 16.294], [-0.095, 0.096, 16.13], [5.508, 4.565, 16.254], [2.925, 3.725, 16.179], [0.35, 2.855, 16.208], [5.98, 7.312, 16.205], [3.411, 6.443, 16.178], [0.825, 5.623, 16.259], [6.429, 10.065, 16.123], [3.899, 9.123, 16.27], [1.283, 8.355, 16.361], [6.798, 12.811, 16.18], [4.274, 11.86, 16.328], [1.672, 11.094, 16.241], [4.652, 14.565, 16.226], [2.049, 13.795, 16.334], [5.701, 0.303, 13.912], [3.136, 14.858, 13.912], [0.57, 13.948, 13.912], [6.129, 3.032, 13.912], [3.563, 2.123, 13.912], [0.998, 1.213, 13.912], [6.557, 5.761, 13.912], [3.991, 4.852, 13.912], [1.425, 3.942, 13.912], [6.984, 8.49, 13.912], [4.419, 7.581, 13.912], [1.853, 6.671, 13.912], [0.142, 11.219, 13.912], [4.846, 10.31, 13.912], [2.281, 9.4, 13.912], [5.274, 13.039, 13.912], [2.708, 12.129, 13.912], [6.272, 14.252, 11.618], [3.706, 13.342, 11.618], [1.14, 12.432, 11.618], [6.699, 1.516, 11.618], [4.134, 0.606, 11.618], [1.568, 15.161, 11.618], [7.127, 4.245, 11.618], [4.561, 3.336, 11.618], [1.996, 2.426, 11.618], [0.285, 6.974, 11.618], [4.989, 6.064, 11.618], [2.423, 5.155, 11.618], [0.713, 9.703, 11.618], [5.416, 8.794, 11.618], [2.851, 7.884, 11.618], [5.844, 11.522, 11.618], [3.278, 10.613, 11.618], [6.842, 12.735, 9.327], [4.276, 11.826, 9.327], [1.71, 10.916, 9.327], [7.269, 15.464, 9.327], [4.704, 14.555, 9.327], [2.138, 13.645, 9.327], [0.428, 2.729, 9.327], [5.131, 1.819, 9.327], [2.566, 0.91, 9.327], [0.855, 5.458, 9.327], [5.559, 4.548, 9.327], [2.993, 3.639, 9.327], [1.283, 8.187, 9.327], [5.986, 7.277, 9.327], [3.421, 6.368, 9.327], [6.414, 10.006, 9.327], [3.848, 9.097, 9.327], [0.142, 11.219, 7.0], [4.846, 10.31, 7.0], [2.281, 9.4, 7.0], [0.57, 13.948, 7.0], [5.274, 13.039, 7.0], [2.708, 12.129, 7.0], [0.998, 1.213, 7.0], [5.701, 0.303, 7.0], [3.136, 14.858, 7.0], [1.425, 3.942, 7.0], [6.129, 3.032, 7.0], [3.563, 2.123, 7.0], [1.853, 6.671, 7.0], [6.557, 5.761, 7.0], [3.991, 4.852, 7.0], [6.984, 8.49, 7.0], [4.419, 7.581, 7.0]]}, "structure_after_dft": {"cell_A": [[7.269, 0.0, 0.0], [0.0, 15.464, 0.0], [0.0, 0.0, 31.68]], "symbols": ["Zr", "Zr", "S", "S", "S", "S", "S", "S", "Zr", "Zr", "S", "S", "S", "S", "S", "S", "Zr", "Zr", "S", "S", "S", "S", "S", "S", "Zr", "Zr", "S", "S", "S", "S", "S", "S", "Zr", "Zr", "S", "S", "S", "S", "S", "S", "Zr", "Zr", "S", "S", "S", "S", "S", "S", "Pt", "Pt", "Pt", "Pt", "Pt", "Pt", "Pt", "Pt", "Pt", "Pt", "Pt", "Pt", "Pt", "Pt", "Pt", "Pt", "Pt", "Pt", "Pt", "Pt", "Pt", "Pt", "Pt", "Pt", "Pt", "Pt", "Pt", "Pt", "Pt", "Pt", "Pt", "Pt", "Pt", "Pt", "Pt", "Pt", "Pt", "Pt", "Pt", "Pt", "Pt", "Pt", "Pt", "Pt", "Pt", "Pt", "Pt", "Pt", "Pt", "Pt", "Pt", "Pt", "Pt", "Pt", "Pt", "Pt", "Pt", "Pt", "Pt", "Pt", "Pt", "Pt", "Pt", "Pt", "Pt", "Pt", "Pt", "Pt", "Pt", "Pt", "Pt", "Pt", "Pt", "Pt", "Pt", "Pt", "Pt", "Pt", "Pt", "Pt", "Pt", "Pt", "Pt", "Pt", "Pt"], "positions_A": [[5.056, 2.412, 23.048], [6.831, 5.027, 20.38], [5.128, 4.246, 18.522], [6.876, 3.459, 24.599], [5.008, 6.268, 18.999], [6.779, 6.602, 24.603], [4.987, 5.006, 22.206], [6.801, 7.617, 21.161], [4.972, 7.624, 23.029], [6.696, 10.144, 20.052], [4.695, 9.166, 18.505], [6.771, 8.677, 24.608], [4.767, 11.304, 18.599], [6.826, 11.727, 24.458], [4.988, 10.178, 22.034], [6.825, 12.757, 20.95], [5.02, 12.76, 22.887], [6.949, 15.365, 20.056], [5.015, 14.495, 18.508], [6.826, 13.799, 24.456], [5.121, 16.619, 18.67], [6.883, 16.849, 24.609], [5.151, 15.332, 22.029], [6.852, 17.902, 21.158], [8.682, 2.435, 23.026], [10.463, 5.03, 20.321], [8.66, 3.787, 19.003], [10.498, 3.43, 24.617], [8.528, 5.805, 18.519], [10.424, 6.634, 24.622], [8.67, 5.053, 22.207], [10.4, 7.598, 21.172], [8.598, 7.648, 23.049], [10.372, 10.143, 20.273], [8.531, 8.88, 18.674], [10.426, 8.707, 24.576], [8.637, 10.998, 18.497], [10.458, 11.729, 24.448], [8.5, 10.19, 22.023], [10.461, 12.759, 21.043], [8.632, 12.763, 22.885], [10.555, 15.372, 20.272], [8.881, 14.203, 18.605], [10.461, 13.798, 24.445], [8.954, 16.339, 18.503], [10.497, 16.821, 24.578], [8.666, 15.343, 22.032], [10.524, 17.923, 21.17], [5.071, 1.754, 16.366], [2.447, 0.987, 16.27], [-0.085, 0.026, 16.146], [5.509, 4.497, 16.245], [2.932, 3.649, 16.16], [0.358, 2.778, 16.182], [6.007, 7.236, 16.188], [3.441, 6.367, 16.157], [0.862, 5.529, 16.241], [6.461, 9.993, 16.147], [3.937, 9.047, 16.264], [1.302, 8.28, 16.356], [6.811, 12.746, 16.152], [4.313, 11.768, 16.315], [1.699, 11.014, 16.229], [4.668, 14.496, 16.229], [2.055, 13.73, 16.319], [5.701, 0.303, 13.909], [3.136, 14.858, 13.909], [0.57, 13.948, 13.909], [6.129, 3.032, 13.909], [3.563, 2.123, 13.909], [0.998, 1.213, 13.909], [6.557, 5.761, 13.909], [3.991, 4.852, 13.909], [1.425, 3.942, 13.909], [6.984, 8.49, 13.909], [4.419, 7.581, 13.909], [1.853, 6.671, 13.909], [0.142, 11.219, 13.909], [4.846, 10.31, 13.909], [2.281, 9.4, 13.909], [5.274, 13.039, 13.909], [2.708, 12.129, 13.909], [6.272, 14.252, 11.644], [3.706, 13.342, 11.644], [1.14, 12.432, 11.644], [6.699, 1.516, 11.644], [4.134, 0.606, 11.644], [1.568, 15.161, 11.644], [7.127, 4.245, 11.644], [4.561, 3.336, 11.644], [1.996, 2.426, 11.644], [0.285, 6.974, 11.644], [4.989, 6.064, 11.644], [2.423, 5.155, 11.644], [0.713, 9.703, 11.644], [5.416, 8.794, 11.644], [2.851, 7.884, 11.644], [5.844, 11.522, 11.644], [3.278, 10.613, 11.644], [6.842, 12.735, 9.381], [4.276, 11.826, 9.381], [1.71, 10.916, 9.381], [7.269, 15.464, 9.381], [4.704, 14.555, 9.381], [2.138, 13.645, 9.381], [0.428, 2.729, 9.381], [5.131, 1.819, 9.381], [2.566, 0.91, 9.381], [0.855, 5.458, 9.381], [5.559, 4.548, 9.381], [2.993, 3.639, 9.381], [1.283, 8.187, 9.381], [5.986, 7.277, 9.381], [3.421, 6.368, 9.381], [6.414, 10.006, 9.381], [3.848, 9.097, 9.381], [0.142, 11.219, 7.081], [4.846, 10.31, 7.081], [2.281, 9.4, 7.081], [0.57, 13.948, 7.081], [5.274, 13.039, 7.081], [2.708, 12.129, 7.081], [0.998, 1.213, 7.081], [5.701, 0.303, 7.081], [3.136, 14.858, 7.081], [1.425, 3.942, 7.081], [6.129, 3.032, 7.081], [3.563, 2.123, 7.081], [1.853, 6.671, 7.081], [6.557, 5.761, 7.081], [3.991, 4.852, 7.081], [6.984, 8.49, 7.081], [4.419, 7.581, 7.081]]}}], "notes_on_the_results": {"notes": ["in the first cell, the atoms of the sheet's lowest plane lie from 2.28 to 2.80 Å over the contact's top plane, and the barriers are means over places that differ by up to 0.04 eV", "in the second cell, the atoms of the sheet's lowest plane lie from 2.26 to 2.77 Å over the contact's top plane, and the barriers are means over places that differ by up to 0.04 eV", "in the slab's own method the sheet's conduction edge lies at +0.01 eV from the Fermi level, so with 0.1 eV of smearing electrons enter that band and hold the Fermi level there; the electron barrier uses HSE06's edge with its spin–orbit shift, which lies at +0.21 eV from that one", "the sheet is chemically bound, by over 1 J/m², so mixed states may lie in its gap, and the barriers only say where the free sheet's edges would lie"]}, "run_times": ["starting structure from the learned potential PET-MAD, 2 runs (116 to 133 atoms): 133 to 204 s each on 16 vCPUs (AMD EPYC).", "r²SCAN+rVV10 relaxation in our DFT code, 2 runs (116 to 133 atoms): 736 to 1,596 s each on 60 vCPUs (Intel Xeon).", "r²SCAN+rVV10 single point in our DFT code, 2 runs (116 to 133 atoms): 256 to 472 s each on 60 vCPUs (Intel Xeon).", "r²SCAN+rVV10 single points on the whole and its two parts in our DFT code, 2 runs (116 to 133 atoms): 261 to 268 s each on 60 vCPUs (Intel Xeon)."]}